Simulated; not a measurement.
{"conductor": "TiN (rock salt)", "boundary": "Σ17 (334)[1-10] symmetric tilt boundary", "disorientation_deg": 61.9, "series": ["The resistance of grain boundaries in TiN (rock salt): symmetric tilt about [1-10]", "The resistance of the Σ17 (334)[1-10] symmetric tilt boundary in cubic conductors"], "method": "Landauer transmission at zero bias between two semi-infinite perfect crystals, from plane-wave PAW DFT in our DFT code, in r²SCAN, PBEsol and LAK (the meta-GGA of Lebeda, Aschebrock and Kümmel), all on one structure. The junction's potential comes from a slab of 274 atoms, with about 15 Å or more of each crystal, k-points that span 57 Å or more, Fermi–Dirac occupations at 300 K and no search for lower electronic states. Each crystal's potential comes from a bulk run of its own. The plane waves fade out smoothly around 510 eV in r²SCAN, 480 eV in PBEsol and 570 eV in LAK. The conductance per area, G, is averaged over the electrons' energies at 300 K, with the atoms at rest, and is summed over 188 inequivalent k-points in r²SCAN, which the program refined. With G₁ and G₂ the perfect crystals' ballistic conductances, the specific resistance is 1/G − (1/G₁ + 1/G₂)/2, a formula that takes the arriving electrons' directions to be randomised. 1 fΩ m² is 10⁻¹⁵ Ω m². In r²SCAN, PBEsol and LAK we left out the program's second self-consistent run, at 300 K and on refined k-points.", "structure_found_by": "The clean boundary is flat, ordered and at 0 K. 679 trials on interatomic potentials, ranked by the learned potential PET-MAD, proposed its forms, at the crystal's own composition. r²SCAN relaxed the best in a periodic bicrystal, whose boundaries are about 14 Å apart, and this is the lowest that ended soundly, or the simplest that ties with it. It was then set between two perfect crystals at r²SCAN's lattice, which were held at the offset of that bicrystal's grains, and r²SCAN relaxed the 20 Å between them again, in a slab with about 7 Å or more of each.", "tests": "On 15 ordered grain boundaries in 11 conductors, 25 Å of each crystal in the slab changed the resistance by at most 0.5%. Relaxing a region about 10 Å thicker around each of those boundaries changed its resistance by at most 2%. As a second code, SIESTA with TBtrans repeated 200 of our smaller ordered boundaries in PBEsol, on the same structures and by the same formula. Of those, 95 had a guest, and 183 were drawn at random. It gave no result on 2 more. Our DFT code's whole resistance differed from SIESTA's by a median 1.3%, and by at most 20%.", "lab_check": "We found no usable measurement of the resistance of a boundary or fault in such a compound. On elemental metals' clean boundaries this method missed its lab check, as in earlier studies, since real polycrystals resisted up to several times as much.", "doubts": ["Some of these results are doubtful; see the notes after them."], "results": {"r²SCAN": {"specific_resistance_fOhm_m2": 0.922, "conductance_per_fOhm_m2": 0.5941, "perfect_crystal's_ballistic_conductance_per_fOhm_m2": 1.31, "percent_of_channels_reflected": 54.8, "program's_estimate_of_the_k_sum's_error_in_the_conductance_percent": 0.6}, "PBEsol": {"specific_resistance_fOhm_m2": 0.887, "conductance_per_fOhm_m2": 0.6066, "perfect_crystal's_ballistic_conductance_per_fOhm_m2": 1.31, "percent_of_channels_reflected": 53.8, "program's_estimate_of_the_k_sum's_error_in_the_conductance_percent": 0.7}, "LAK": {"specific_resistance_fOhm_m2": 0.946, "conductance_per_fOhm_m2": 0.5862, "perfect_crystal's_ballistic_conductance_per_fOhm_m2": 1.32, "percent_of_channels_reflected": 55.5, "program's_estimate_of_the_k_sum's_error_in_the_conductance_percent": 0.6}}, "range_across_methods_as_percent_of_their_mean": 6.4, "resistivity_that_one_such_boundary_across_a_line_every_10_nm_would_add_uOhm_cm": {"r²SCAN": 9.22, "PBEsol": 8.87, "LAK": 9.46}, "copper_calculated_likewise": {"boundary": "Σ5 (210)[001] symmetric tilt boundary", "specific_resistance_fOhm_m2": {"r²SCAN": 0.142, "PBEsol": 0.14, "LAK": 0.146}, "this_boundary's_over_that": {"r²SCAN": 6.5, "PBEsol": 6.3, "LAK": 6.5}}, "the_boundary": {"about": "In r²SCAN, for the clean boundary in the periodic bicrystal. A bond joins unlike atoms within 2.64 Å. An atom is disturbed if its neighbours lie, as a root mean square, over a tenth of the shortest bond from their places in either grain.", "lattice_constants_A": [4.232, 4.232, 4.232], "energy_J_m2": 2.291, "excess_volume_A3_per_A2": 0.32, "repeat's_area_A2": 52.2, "the_boundary's_plane_is": "a mirror", "disturbed_atoms_per_nm2": 49.8, "net_bonds_missing_per_nm2": 7.7, "shortest_distances_A": {"bicrystal": {"N–N": 2.34, "N–Ti": 1.99, "Ti–Ti": 2.47}, "bulk": {"N–N": 2.99, "N–Ti": 2.12, "Ti–Ti": 2.99}}}, "its_electrons": {"method": "r²SCAN", "percent_reflected_at_0.15_eV_below_the_Fermi_level_at_it_and_0.15_eV_above": [56, 55, 53], "least_and_most_Bader_charge_e": {"between_the_crystals": {"N": [-1.85, -1.64], "Ti": [1.48, 1.88]}, "in_the_lower_crystal": {"N": -1.83, "Ti": 1.83}}}, "structure": {"repeat_in_the_plane_A": [[2.9926, 0.0, 0.0], [0.0, 17.4497, 0.0]], "lower_crystal": {"fills_the_heights_below_A": 4.332, "vectors_A": [[-2.9926, 0.0, 0.0], [0.0, -17.4497, 0.0], [1.4963, -2.5661, 0.3629]], "atoms_A": [["Ti", 0.748, 0.77, 3.424], ["N", 0.748, 1.283, 7.053]]}, "atoms_between_A": [["N", 2.244, 1.805, 4.505], ["Ti", 2.244, 10.522, 4.501], ["N", 0.748, 16.685, 4.875], ["Ti", 0.748, 7.956, 4.864], ["N", 2.244, 14.111, 5.244], ["Ti", 2.244, 5.382, 5.236], ["N", 0.748, 11.546, 5.604], ["Ti", 0.748, 2.827, 5.602], ["N", 2.244, 8.982, 5.96], ["Ti", 2.244, 0.28, 5.954], ["N", 0.748, 6.416, 6.326], ["Ti", 0.748, 15.151, 6.321], ["N", 2.244, 3.854, 6.697], ["Ti", 2.244, 12.572, 6.706], ["N", 0.748, 1.292, 7.056], ["Ti", 0.748, 10.003, 7.053], ["N", 2.244, 16.167, 7.408], ["Ti", 2.244, 7.443, 7.415], ["N", 0.748, 13.598, 7.775], ["Ti", 0.748, 4.882, 7.8], ["N", 2.244, 11.042, 8.14], ["Ti", 2.244, 2.321, 8.144], ["Ti", 0.748, 17.191, 8.479], ["N", 0.748, 8.468, 8.497], ["Ti", 2.244, 14.599, 8.864], ["N", 2.244, 5.882, 8.877], ["Ti", 0.748, 12.053, 9.258], ["N", 0.748, 3.35, 9.256], ["Ti", 2.244, 9.515, 9.561], ["N", 2.244, 0.806, 9.565], ["N", 0.748, 15.624, 9.916], ["Ti", 0.748, 6.91, 9.913], ["N", 2.244, 13.058, 10.354], ["Ti", 2.244, 4.351, 10.417], ["N", 0.748, 10.568, 10.696], ["Ti", 0.748, 1.831, 10.711], ["Ti", 2.244, 16.695, 10.927], ["N", 2.244, 7.948, 10.991], ["Ti", 0.748, 14.079, 11.44], ["N", 0.748, 5.347, 11.482], ["N", 2.244, 2.848, 11.859], ["Ti", 2.244, 11.576, 11.898], ["N", 0.748, 0.281, 12.034], ["Ti", 0.748, 9.022, 12.048], ["Ti", 2.244, 6.45, 12.425], ["N", 2.244, 15.067, 12.437], ["N", 0.748, 12.564, 13.066], ["Ti", 0.748, 3.83, 13.123], ["Ti", 2.244, 1.235, 13.159], ["N", 2.244, 9.989, 13.17], ["Ti", 0.748, 16.138, 13.234], ["N", 0.748, 7.465, 13.3], ["N", 2.244, 17.041, 14.47], ["N", 0.748, 2.129, 14.47], ["N", 2.244, 4.576, 14.47], ["Ti", 2.244, 8.347, 14.47], ["Ti", 0.748, 10.89, 14.47], ["Ti", 2.244, 13.403, 14.47], ["N", 0.748, 7.465, 15.639], ["Ti", 0.748, 16.138, 15.706], ["N", 2.244, 9.989, 15.769], ["Ti", 2.244, 1.235, 15.781], ["Ti", 0.748, 3.83, 15.816], ["N", 0.748, 12.564, 15.874], ["N", 2.244, 15.067, 16.502], ["Ti", 2.244, 6.45, 16.515], ["Ti", 0.748, 9.022, 16.892], ["N", 0.748, 0.281, 16.906], ["Ti", 2.244, 11.576, 17.042], ["N", 2.244, 2.848, 17.08], ["N", 0.748, 5.347, 17.458], ["Ti", 0.748, 14.079, 17.5], ["N", 2.244, 7.948, 17.949], ["Ti", 2.244, 16.695, 18.013], ["Ti", 0.748, 1.831, 18.228], ["N", 0.748, 10.568, 18.244], ["Ti", 2.244, 4.351, 18.522], ["N", 2.244, 13.058, 18.586], ["Ti", 0.748, 6.91, 19.026], ["N", 0.748, 15.624, 19.024], ["N", 2.244, 0.806, 19.375], ["Ti", 2.244, 9.515, 19.379], ["N", 0.748, 3.35, 19.684], ["Ti", 0.748, 12.053, 19.681], ["N", 2.244, 5.882, 20.062], ["Ti", 2.244, 14.599, 20.075], ["N", 0.748, 8.468, 20.442], ["Ti", 0.748, 17.191, 20.461], ["Ti", 2.244, 2.321, 20.796], ["N", 2.244, 11.042, 20.799], ["Ti", 0.748, 4.882, 21.139], ["N", 0.748, 13.598, 21.164], ["Ti", 2.244, 7.443, 21.525], ["N", 2.244, 16.167, 21.532], ["N", 0.748, 1.292, 21.884], ["Ti", 0.748, 10.003, 21.887], ["N", 2.244, 3.854, 22.243], ["Ti", 2.244, 12.572, 22.234], ["N", 0.748, 6.416, 22.613], ["Ti", 0.748, 15.151, 22.618], ["N", 2.244, 8.982, 22.979], ["Ti", 2.244, 0.28, 22.986], ["N", 0.748, 11.546, 23.335], ["Ti", 0.748, 2.827, 23.338], ["N", 2.244, 14.111, 23.696], ["Ti", 2.244, 5.382, 23.704], ["N", 0.748, 16.685, 24.065], ["Ti", 0.748, 7.956, 24.076], ["N", 2.244, 1.805, 24.435], ["Ti", 2.244, 10.522, 24.439]], "upper_crystal": {"fills_the_heights_above_A": 24.608, "vectors_A": [[2.9926, 0.0, 0.0], [0.0, 17.4497, 0.0], [-1.4963, 2.5661, 0.3629]], "atoms_A": [["Ti", 2.244, 16.68, 17.894], ["N", 2.244, 16.167, 21.523]]}}, "notes_on_the_results": {"doubts": ["In the transmission's longer slab r²SCAN leaves a force of 0.16 eV/Å on a relaxed atom."]}, "run_times": ["r²SCAN relaxation between two leads, in our DFT code (186 atoms): 248 s on 32 vCPUs (Intel Xeon).", "r²SCAN transmission in our DFT code (274 atoms): 119 s on one H100.", "PBEsol transmission in our DFT code (274 atoms): 95 s on one H100.", "LAK transmission in our DFT code (274 atoms): 123 s on one H100."]}